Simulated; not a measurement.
{"formula": "Y2CoGa8", "space_group": "P4/mmm", "property": "shifts of the vibrations at Γ with pressure", "method": {"name": "harmonic modes at Γ, from force constants by perturbation theory in r²SCAN, in cells with 2% less and more volume, with the shape and atoms relaxed", "program": "The DFT code, with our own scripts for the modes and their slopes", "known_error": "In our only test on a metal, Sb, the slope was nearly twice the measured one, while in 14 insulators without moments, half of 62 measured slopes, all under 10 cm⁻¹ per GPa, were met within 0.4."}, "notes": ["A Grüneisen parameter is −d ln ν/d ln V, and a slope is that times the frequency over the bulk modulus, both at zero pressure and 0 K.", "In our tests, two codes' Grüneisen parameters differed by up to 0.15 for lines above 170 cm⁻¹, and mostly by up to 0.4 for those from 90 to 150, and none under 90 was compared. For a line near 90 cm⁻¹ that pressure softens fast, they were −5.9 and −4.4.", "In our tests on 20 non-magnetic metals in r²SCAN, 1.5 times the k-points along each axis changed the highest line's Grüneisen parameter by 3% or less in 18, and by 10 and 14% in the other two.", "The k-points can move a metal's low modes far: in our tests a denser mesh raised one by half in one metal, and made a large imaginary one real in another.", "The remaining notes are on the crystal's structure and ground state.", "r²SCAN puts the magnetic metals Cr, Fe and Co too low in energy beside many of their compounds, so one that has been made can seem unstable, most of all where that element is among its competing phases."], "caution": "Some of these results are doubtful; see the notes after them.", "values": {"highest_mode_slope_cm-1_per_GPa": 5.5, "highest_mode_gruneisen_parameter": 1.89, "least_gruneisen_parameter_of_modes_from_50_cm-1": 0.94, "modes": [{"frequency_cm-1": 72, "symmetry": "Eg", "allowed_in": "Raman", "gruneisen_parameter": 1.4, "slope_cm-1_per_GPa": 1.1, "kinetic_energy_and_motion": "Ga 86%"}, {"frequency_cm-1": 72, "symmetry": "Eu", "allowed_in": "infrared", "gruneisen_parameter": 2.3, "slope_cm-1_per_GPa": 1.9, "kinetic_energy_and_motion": "Ga 94%"}, {"frequency_cm-1": 90, "symmetry": "A2u", "allowed_in": "infrared", "gruneisen_parameter": 2.9, "slope_cm-1_per_GPa": 3.0, "kinetic_energy_and_motion": "Ga 89%"}, {"frequency_cm-1": 92, "symmetry": "A1g", "allowed_in": "Raman", "gruneisen_parameter": 2.4, "slope_cm-1_per_GPa": 2.5, "kinetic_energy_and_motion": "Ga 100%"}, {"frequency_cm-1": 95, "symmetry": "Eu", "allowed_in": "infrared", "gruneisen_parameter": 2.4, "slope_cm-1_per_GPa": 2.6, "kinetic_energy_and_motion": "Ga 78%, Y 20%"}, {"frequency_cm-1": 102, "symmetry": "Eg", "allowed_in": "Raman", "gruneisen_parameter": 1.9, "slope_cm-1_per_GPa": 2.2, "kinetic_energy_and_motion": "Ga 75%, Y 25%"}, {"frequency_cm-1": 124, "symmetry": "B2u", "allowed_in": "neither Raman nor infrared", "gruneisen_parameter": 1.9, "slope_cm-1_per_GPa": 2.7, "kinetic_energy_and_motion": "Ga 100%"}, {"frequency_cm-1": 129, "symmetry": "A2u", "allowed_in": "infrared", "gruneisen_parameter": 1.8, "slope_cm-1_per_GPa": 2.8, "kinetic_energy_and_motion": "Ga 83%"}, {"frequency_cm-1": 137, "symmetry": "Eu", "allowed_in": "infrared", "gruneisen_parameter": 1.4, "slope_cm-1_per_GPa": 2.3, "kinetic_energy_and_motion": "Ga 89%"}, {"frequency_cm-1": 145, "symmetry": "B2u", "allowed_in": "neither Raman nor infrared", "gruneisen_parameter": 1.7, "slope_cm-1_per_GPa": 2.9, "kinetic_energy_and_motion": "Ga 100%"}, {"frequency_cm-1": 146, "symmetry": "Eu", "allowed_in": "infrared", "gruneisen_parameter": 1.6, "slope_cm-1_per_GPa": 2.7, "kinetic_energy_and_motion": "Ga 90%"}, {"frequency_cm-1": 158, "symmetry": "A1g", "allowed_in": "Raman", "gruneisen_parameter": 1.8, "slope_cm-1_per_GPa": 3.3, "kinetic_energy_and_motion": "Y 86%"}, {"frequency_cm-1": 170, "symmetry": "Eg", "allowed_in": "Raman", "gruneisen_parameter": 1.73, "slope_cm-1_per_GPa": 3.4, "kinetic_energy_and_motion": "Ga 94%"}, {"frequency_cm-1": 204, "symmetry": "A2u", "allowed_in": "infrared", "gruneisen_parameter": 1.93, "slope_cm-1_per_GPa": 4.6, "kinetic_energy_and_motion": "Y 61%, Ga 37%"}, {"frequency_cm-1": 215, "symmetry": "B1g", "allowed_in": "Raman", "gruneisen_parameter": 0.94, "slope_cm-1_per_GPa": 2.4, "kinetic_energy_and_motion": "Ga 100%"}, {"frequency_cm-1": 215, "symmetry": "Eu", "allowed_in": "infrared", "gruneisen_parameter": 1.74, "slope_cm-1_per_GPa": 4.4, "kinetic_energy_and_motion": "Y 51%, Ga 36%"}, {"frequency_cm-1": 220, "symmetry": "A2u", "allowed_in": "infrared", "gruneisen_parameter": 1.84, "slope_cm-1_per_GPa": 4.7, "kinetic_energy_and_motion": "Co 78%, Ga 21%"}, {"frequency_cm-1": 220, "symmetry": "Eg", "allowed_in": "Raman", "gruneisen_parameter": 1.72, "slope_cm-1_per_GPa": 4.4, "kinetic_energy_and_motion": "Y 54%, Ga 46%"}, {"frequency_cm-1": 243, "symmetry": "A1g", "allowed_in": "Raman", "gruneisen_parameter": 1.18, "slope_cm-1_per_GPa": 3.3, "kinetic_energy_and_motion": "Ga 86%"}, {"frequency_cm-1": 250, "symmetry": "Eu", "allowed_in": "infrared", "gruneisen_parameter": 1.89, "slope_cm-1_per_GPa": 5.5, "kinetic_energy_and_motion": "Co 51%, Ga 43%"}], "bulk_modulus_GPa": 85, "percent_change_of_axes_for_1_percent_of_volume": {"a": 0.34, "c": 0.33}}, "structure": {"cell": {"a": 4.206, "c": 11.024}, "sites": [["Y", "2g", 0, 0, 0.3055], ["Co", "1a", 0, 0, 0], ["Ga", "2e", 0, 0.5, 0.5], ["Ga", "2h", 0.5, 0.5, 0.3017], ["Ga", "4i", 0, 0.5, 0.1151]], "relaxed_in": "r²SCAN", "starting_structure": "a calculated one from the Materials Project"}, "ground_state": {"method": "r²SCAN", "program": "dft", "energy_above_hull_meV_per_atom": 21, "magnetic_order": "none"}, "notes_on_the_results": {"notes": ["If it's really a metal, free electrons largely hide the infrared lines.", "A separate calculation of its harmonic spectrum, by frozen waves, found no imaginary mode at its own wavevectors."]}, "run_times": {"this_property": ["r²SCAN relaxation in a fixed cell, 5 runs (11 atoms, 432 k-points): from 8 s (3 steps) to 18 s (4 steps) on 16 vCPUs (AMD EPYC), summing to 60 s.", "r²SCAN DFPT Γ-point phonons with their ground state, 3 runs (11 atoms, 432 k-points): 7.7 to 11 min each on 16 vCPUs (AMD EPYC), summing to 30 min.", "Together these used 8.3 vCPU-hours."]}}